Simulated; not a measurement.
{"formula": "BaZnSiO4", "space_group": "Cm", "property": "Bader charges", "method": {"name": "r²SCAN, with Bader's analysis of the density", "program": "our DFT code", "known_error": "In our tests on over 100 crystals, our DFT code's and VASP's mean charges of an element differed by 0.01 e in the median, and by about 0.3 e at most, in perchlorates, where our DFT code's match a calculation with all the electrons."}, "notes": ["A Bader charge is not an oxidation state: in a salt it's usually smaller, and in an alloy it also counts how the atoms share the space.", "Our own script averages the atoms' charges, and gives any maximum of the density on a bond between two like atoms of a non-metal or metalloid to those atoms.", "The remaining notes are on the crystal's structure and ground state.", "The gap in r²SCAN is typically 20 to 30% too narrow, by our tests."], "caution": "The crystal's structure or ground state is in some doubt; see the notes after the results.", "structure": {"cell": {"a": 9.157, "b": 5.585, "c": 5.164, "beta": 123.93}, "sites": [["Ba", "2a", 0, 0, 0], ["Zn", "2a", 0.2782, 0, 0.7747], ["Si", "2a", 0.5215, 0, 0.5176], ["O", "2a", 0.3278, 0, 0.1883], ["O", "2a", 0.498, 0, 0.809], ["O", "4b", 0.1309, 0.2641, 0.5337]], "relaxed_in": "r²SCAN", "starting_structure": "a calculated one from the Open Quantum Materials Database"}, "values": {"mean_charges_e": {"Ba": 1.65, "Zn": 1.31, "Si": 3.31, "O": -1.57}, "mean_basin_volumes_Å3": {"Ba": 26.0, "Zn": 9.8, "Si": 2.8, "O": 17.2}}, "ground_state": {"method": "r²SCAN", "program": "our DFT code", "energy_above_hull_meV_per_atom": 83, "magnetic_order": "none"}, "notes_on_the_results": {"notes": ["The basins leave out 2% of the cell, where the density is under 0.001 electrons per bohr³.", "The remaining notes are on the crystal's structure and ground state.", "Another structure of this formula, one from the Materials Project in space group P6_3, lies 73 meV per atom below the crystal."]}, "run_times": {"this_property": ["Our DFT code, r²SCAN single point with Bader charges (7 atoms, 7×7×7 k-mesh): 36 s on 4 vCPUs (Intel Xeon)."]}}